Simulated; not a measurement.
{"formula": "KFeBP2O8(OH)", "space_group": "P2_1/c", "property": "magnetic ground state among collinear orders", "method": {"name": "r²SCAN+U (U = 2.5 eV on Fe)", "program": "dft", "known_error": "On oxides and halides with a U in our tests, it told rightly whether a magnet has a net moment or is an antiferromagnet in 158 of 184, missed measured ordered moments by 0.3 μB on average, and gave an order to 10 of 11 that really have none. Its competing phases and elements may have used any of our builds. Put on one zero, their energies agreed within 0.13 meV per atom in nine of ten, but about one magnetic run in fifty ended in another state."}, "notes": ["The moments are spins alone, and a site's is that within a sphere whose radius is about 0.4 of its atom's shortest bond.", "A label such as O1 counts that element's sites, in the structure's order.", "In our tests on oxides, the gap in r²SCAN with a U missed measured ones by 0.5 eV on average, and was about as often too wide as too narrow."], "caution": "Some of these results are doubtful; see the notes after them.", "values": {"magnetic_order": "antiferromagnetic", "kind_of_order_is_decided_in_this_method": true, "net_moment_μB_per_formula_unit": 0.0, "site_moments_μB": {"Fe": [4.05, -4.05], "O1": [0.07, -0.07], "O2": [0.07, -0.07], "O3": [0.07, -0.07], "O6": [0.06, -0.06], "O7": [0.06, -0.06]}, "list_of_orders": [{"order": "the ground state's order (spins opposed in 2/3 of the Fe–Fe pairs at 5.06 Å, none at 5.95 Å and all at 6.27 Å)", "energy_meV_per_magnetic_atom": -12.3}, {"order": "spins opposed in 2/3 of the Fe–Fe pairs at 5.06 Å, all at 5.95 Å and all at 6.27 Å", "energy_meV_per_magnetic_atom": -12.0}, {"order": "spins opposed in 1/3 of the Fe–Fe pairs at 5.06 Å, all at 5.95 Å and all at 6.27 Å", "energy_meV_per_magnetic_atom": -10.7}, {"order": "spins opposed in 1/3 of the Fe–Fe pairs at 5.06 Å, none at 5.95 Å and all at 6.27 Å", "energy_meV_per_magnetic_atom": -10.5}, {"order": "spins opposed in all of the Fe–Fe pairs at 5.06 Å, none at 5.95 Å and none at 6.27 Å", "energy_meV_per_magnetic_atom": -6.3}, {"order": "parallel spins", "energy_meV_per_magnetic_atom": 0}]}, "structure": {"cell": {"a": 9.44, "b": 8.121, "c": 9.654, "beta": 101.47}, "sites": [["K", "4e", 0.1936, 0.083, 0.0804], ["Fe", "4e", 0.2097, 0.6566, 0.9346], ["H", "4e", 0.3962, 0.0899, 0.4995], ["B", "4e", 0.33, 0.0734, 0.6904], ["P", "4e", 0.0771, 0.5536, 0.2116], ["P", "4e", 0.4223, 0.7477, 0.7199], ["O", "4e", 0.0749, 0.5149, 0.8056], ["O", "4e", 0.0972, 0.6645, 0.0894], ["O", "4e", 0.1116, 0.6409, 0.3556], ["O", "4e", 0.1852, 0.0959, 0.7205], ["O", "4e", 0.3108, 0.0607, 0.5347], ["O", "4e", 0.3478, 0.6296, 0.8043], ["O", "4e", 0.3725, 0.7224, 0.5621], ["O", "4e", 0.4026, 0.571, 0.2633], ["O", "4e", 0.4105, 0.2228, 0.7392]], "relaxed_in": "r²SCAN+U (U = 2.5 eV on Fe)", "starting_structure": "a calculated one from the Materials Project"}, "ground_state": {"method": "r²SCAN+U", "program": "dft", "energy_above_hull_meV_per_atom": 0}, "notes_on_the_results": {"notes": ["By their coarse meshes of k-points, the list's energies can be several meV off.", "Spins are opposed in 2/3 of the Fe–Fe pairs at 5.06 Å and in none at 5.95 Å. The spins form (010) layers 1.5 to 2.5 Å apart, two up and two down.", "This is the lowest state found from 14 collinear starts. The list's distances and energies, per Fe, are from rougher runs with fewer k-points, on the structure relaxed from parallel spins. With the full k-points, and relaxed only where that promised a gain, this state lies 12.3 meV per Fe below parallel spins. Relaxing this order promised next to no gain, so its structure is the one to which the parallel start relaxed. The list leaves out further states, from −8.4 up."]}}